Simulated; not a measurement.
{"material": "Be(0001) on MgF₂(101) (rutile structure)", "family": "metal films on oxides and halides", "design": {"metal": "Be(0001)", "substrate": "MgF2(101)"}, "interface": "Be(0001) on MgF₂(101) (rutile structure)", "metal_structure": "hcp", "model": "A clean film on a clean face, at 0 K. It is strained to a common cell with at least six of its atoms to a layer, and never to a smaller one or a multiple of that, even where the two lattices match, so it usually meets the face at many different sites. The work of adhesion is the work to part them, or twice the metal's surface energy if that is less. The contact angle follows from it by the Young–Dupré equation.", "method": "r²SCAN+rVV10 with PAW at 450 eV, in the DFT code. The learned potential PET-MAD searched for the face's reconstruction and the film's placing, and DFT relaxed the lowest that it found, with the ceramic's lower half held and the film's outer layers rigid. There is no dipole correction. Each material's crystal and surface energy, and an insulator's band edges, were calculated once beforehand, and aren't among this design's timed runs.", "check_against_measurements": {"summary": "The work of adhesion was compared with published wetting, mostly read at second hand (Harding 1970, Ogino 1973, Li 1992, Gladkikh 2015, and others). Nearly all is of liquid drops, whose works were divided by 0.78, the median ratio of the liquids' measured tensions to the calculated surface energies. On 46 pairs, changes were 0.73 J/m² off, against 0.84 for predicting none, but changes of substrate alone were no better than predicting none, and Fe, Co and Ni on silica came out about 1 J/m² too low. So the least change is supported only for a change of metal. A single contact angle, fitted to all pairs, does better, at 0.60. Pairs that reacted in the laboratory were left out, though some are allowed here, such as Ti on MgO. The angle was not scored, and the height and the barrier are unchecked. Three pairs that were found later, on Y₂O₃ and BaTiO₃, were missed by 0.4 to 0.6 J/m², and leave those figures nearly as they are. Only 16 of the listed crystals were compared, so the rest are unchecked, as are films of Sb, Bi and compounds.", "properties": {"work of adhesion": {"bar": "missed, with an error in a change of 0.73 J/m² where at most 0.45 was allowed, and 73% of signs right where 80% were needed", "least_change_taken_as_resolved": "0.8 J/m²"}}, "failed": {"a work of adhesion's change between two substrates": "an error in a change of 0.68 J/m², against a bar of 0.45 and 0.60 for predicting no change"}}, "caution": "Some of these results are doubtful; see the notes after them.", "work_of_adhesion_J_per_m2": 0.34, "work_to_part_J_per_m2": 0.34, "work_to_part_before_sides_relax_J_per_m2": 0.64, "work_to_part_by_PET_MAD_J_per_m2": 0.14, "contact_angle_degrees": 146, "metal_surface_energy_J_per_m2": 1.99, "ceramic_surface_energy_mean_of_both_faces_J_per_m2": 1.01, "first_layer_above_highest_ceramic_atom_angstrom": 2.35, "first_layer_to_nearest_ceramic_atom": {"Be–F": {"least_angstrom": 1.63, "mean_angstrom": 2.94}, "Be–Mg": {"least_angstrom": 3.1, "mean_angstrom": 3.52}}, "in_the_top_angstrom_of_a_cell_of_the_bare_face": "2 F and 2 Mg", "area_angstrom2": 50.8, "film_principal_strains": [0.0186, -0.0605], "angle_as_laid_between_film_shortest_in_plane_bond_and_face_shortest_repeat_degrees": 0.0, "k_mesh": [6, 3, 1], "electron_barrier_with_HSE06_edges_eV": 3.67, "ceramic_HSE06_gap_on_its_mesh_eV": 9.54, "barrier_range_over_the_middle_atoms_eV": 0.26, "barrier_definition": "The bulk's HSE06 conduction edge, lined up on the electrostatic potential at the slab's middle atoms, less the slab's r²SCAN+rVV10 Fermi level. The range is the span of those atoms' line-ups. That span is between single sites of a thin, relaxed slab, and isn't the mean's error. In 173 test designs the innermost atoms alone moved the mean by at most about 0.25 eV.", "bulk_HSE06_and_r2SCAN_edges_seconds_on_16_CPUs": 7, "structure_relaxed_by_PET_MAD": {"cell_angstrom": [[0.0, 4.604, 0.0], [-11.033, 0.0, 0.0], [0.0, 0.0, 28.016]], "elements": ["F", "F", "F", "F", "Mg", "Mg", "Mg", "Mg", "F", "F", "F", "F", "F", "F", "F", "F", "Mg", "Mg", "Mg", "Mg", "F", "F", "F", "F", "F", "F", "F", "F", "Mg", "Mg", "Mg", "Mg", "F", "F", "F", "F", "F", "F", "F", "F", "Mg", "Mg", "Mg", "Mg", "F", "F", "F", "F", "Be", "Be", "Be", "Be", "Be", "Be", "Be", "Be", "Be", "Be", "Be", "Be", "Be", "Be", "Be", "Be", "Be", "Be", "Be", "Be", "Be", "Be", "Be", "Be", "Be", "Be", "Be", "Be", "Be", "Be", "Be", "Be", "Be", "Be", "Be", "Be", "Be", "Be", "Be", "Be", "Be", "Be", "Be", "Be", "Be", "Be", "Be", "Be"], "positions_angstrom": [[-4.519, 3.222, 5.502], [-10.035, 3.222, 5.502], [-1.76, 3.686, 5.5], [-7.276, 3.686, 5.5], [-0.538, 2.434, 6.284], [-6.055, 2.434, 6.284], [-3.295, 4.47, 6.286], [-8.812, 4.47, 6.286], [-2.177, 1.402, 6.948], [-7.694, 1.402, 6.948], [-4.936, 0.9, 6.948], [-10.452, 0.9, 6.948], [-0.666, 3.208, 8.078], [-6.182, 3.208, 8.078], [-3.423, 3.697, 8.079], [-8.939, 3.697, 8.079], [-2.265, 2.274, 8.786], [-7.782, 2.274, 8.786], [-5.024, 0.027, 8.784], [-10.54, 0.027, 8.784], [-3.857, 1.394, 9.56], [-9.373, 1.394, 9.56], [-1.098, 0.908, 9.56], [-6.615, 0.908, 9.56], [-2.317, 3.175, 10.6], [-7.822, 3.179, 10.588], [-5.068, 3.724, 10.607], [-10.588, 3.726, 10.584], [-3.929, 2.308, 11.34], [-9.449, 2.318, 11.325], [-1.172, 4.593, 11.325], [-6.693, 4.599, 11.327], [-0.048, 1.433, 12.034], [-5.526, 1.408, 12.102], [-2.82, 0.851, 12.072], [-8.314, 0.874, 12.033], [-3.997, 3.155, 13.253], [-9.502, 3.161, 13.169], [-1.22, 3.731, 13.166], [-6.745, 3.758, 13.172], [-0.13, 2.214, 13.839], [-5.692, 2.262, 13.859], [-2.839, 0.04, 13.868], [-8.427, 0.085, 13.834], [-1.737, 1.444, 14.519], [-7.247, 1.436, 14.514], [-4.489, 0.832, 14.72], [-10.011, 0.859, 14.522], [-8.241, 5.326, 17.096], [-10.092, 6.504, 17.058], [-4.555, 5.344, 16.34], [-6.394, 6.482, 17.073], [-8.247, 7.658, 17.087], [-10.087, 4.177, 17.045], [-0.916, 5.335, 17.069], [-2.756, 6.499, 17.109], [-4.56, 7.65, 17.014], [-6.39, 4.193, 17.073], [-0.883, 7.654, 17.097], [-2.754, 4.18, 17.121], [-6.9, 5.336, 18.907], [-8.748, 6.496, 18.911], [-3.211, 5.337, 18.957], [-5.048, 6.487, 18.881], [-6.895, 7.646, 18.897], [-8.752, 4.185, 18.934], [-10.586, 5.336, 18.899], [-1.395, 6.501, 18.904], [-3.246, 7.646, 18.938], [-5.054, 4.194, 18.884], [-10.59, 7.648, 18.931], [-1.401, 4.18, 18.923], [-8.221, 5.339, 20.731], [-10.06, 6.49, 20.731], [-4.543, 5.339, 20.731], [-6.382, 6.49, 20.731], [-8.221, 7.641, 20.731], [-10.06, 4.188, 20.731], [-0.866, 5.339, 20.731], [-2.704, 6.49, 20.731], [-4.543, 7.641, 20.731], [-6.382, 4.188, 20.731], [-0.866, 7.641, 20.731], [-2.704, 4.188, 20.731], [-6.995, 5.339, 22.516], [-8.834, 6.49, 22.516], [-3.317, 5.339, 22.516], [-5.156, 6.49, 22.516], [-6.995, 7.641, 22.516], [-8.834, 4.188, 22.516], [-10.672, 5.339, 22.516], [-1.479, 6.49, 22.516], [-3.317, 7.641, 22.516], [-5.156, 4.188, 22.516], [-10.672, 7.641, 22.516], [-1.479, 4.188, 22.516]]}, "structure_relaxed_by_DFT": {"cell_angstrom": [[0.0, 4.604, 0.0], [-11.033, 0.0, 0.0], [0.0, 0.0, 28.016]], "elements": ["F", "F", "F", "F", "Mg", "Mg", "Mg", "Mg", "F", "F", "F", "F", "F", "F", "F", "F", "Mg", "Mg", "Mg", "Mg", "F", "F", "F", "F", "F", "F", "F", "F", "Mg", "Mg", "Mg", "Mg", "F", "F", "F", "F", "F", "F", "F", "F", "Mg", "Mg", "Mg", "Mg", "F", "F", "F", "F", "Be", "Be", "Be", "Be", "Be", "Be", "Be", "Be", "Be", "Be", "Be", "Be", "Be", "Be", "Be", "Be", "Be", "Be", "Be", "Be", "Be", "Be", "Be", "Be", "Be", "Be", "Be", "Be", "Be", "Be", "Be", "Be", "Be", "Be", "Be", "Be", "Be", "Be", "Be", "Be", "Be", "Be", "Be", "Be", "Be", "Be", "Be", "Be"], "positions_angstrom": [[-4.519, 3.222, 5.502], [-10.035, 3.222, 5.502], [-1.76, 3.686, 5.5], [-7.276, 3.686, 5.5], [-0.538, 2.434, 6.284], [-6.055, 2.434, 6.284], [-3.295, 4.47, 6.286], [-8.812, 4.47, 6.286], [-2.177, 1.402, 6.948], [-7.694, 1.402, 6.948], [-4.936, 0.9, 6.948], [-10.452, 0.9, 6.948], [-0.666, 3.208, 8.078], [-6.182, 3.208, 8.078], [-3.423, 3.697, 8.079], [-8.939, 3.697, 8.079], [-2.265, 2.274, 8.786], [-7.782, 2.274, 8.786], [-5.024, 0.027, 8.784], [-10.54, 0.027, 8.784], [-3.857, 1.394, 9.56], [-9.373, 1.394, 9.56], [-1.098, 0.908, 9.56], [-6.615, 0.908, 9.56], [-2.317, 3.17, 10.585], [-7.823, 3.174, 10.571], [-5.071, 3.719, 10.588], [-10.59, 3.728, 10.566], [-3.927, 2.307, 11.341], [-9.451, 2.314, 11.322], [-1.173, 4.592, 11.326], [-6.694, 4.594, 11.326], [-0.066, 1.451, 12.0], [-5.53, 1.407, 12.079], [-2.841, 0.826, 12.044], [-8.329, 0.852, 11.998], [-4.012, 3.154, 13.225], [-9.511, 3.154, 13.136], [-1.228, 3.734, 13.141], [-6.757, 3.74, 13.141], [-0.141, 2.22, 13.815], [-5.698, 2.256, 13.839], [-2.849, 0.028, 13.849], [-8.441, 0.067, 13.804], [-1.769, 1.465, 14.438], [-7.257, 1.417, 14.437], [-4.504, 0.826, 14.682], [-10.038, 0.838, 14.445], [-8.279, 5.33, 17.131], [-10.132, 6.504, 17.072], [-4.594, 5.35, 16.31], [-6.415, 6.48, 17.083], [-8.287, 7.659, 17.102], [-10.126, 4.181, 17.044], [-0.963, 5.339, 17.08], [-2.828, 6.484, 17.181], [-4.611, 7.646, 17.006], [-6.421, 4.2, 17.068], [-0.934, 7.655, 17.114], [-2.831, 4.209, 17.189], [-6.87, 5.342, 18.928], [-8.716, 6.492, 18.946], [-3.163, 5.344, 19.042], [-5.001, 6.476, 18.878], [-6.839, 7.647, 18.902], [-8.714, 4.193, 18.969], [-10.557, 5.34, 18.928], [-1.359, 6.498, 18.933], [-3.203, 7.648, 18.973], [-5.0, 4.214, 18.863], [-10.552, 7.648, 18.952], [-1.364, 4.188, 18.948], [-8.207, 5.343, 20.782], [-10.046, 6.494, 20.782], [-4.529, 5.343, 20.782], [-6.368, 6.494, 20.782], [-8.207, 7.645, 20.782], [-10.046, 4.192, 20.782], [-0.852, 5.343, 20.782], [-2.691, 6.494, 20.782], [-4.529, 7.645, 20.782], [-6.368, 4.192, 20.782], [-0.852, 7.645, 20.782], [-2.691, 4.192, 20.782], [-6.981, 5.343, 22.567], [-8.82, 6.494, 22.567], [-3.304, 5.343, 22.567], [-5.142, 6.494, 22.567], [-6.981, 7.645, 22.567], [-8.82, 4.192, 22.567], [-10.659, 5.343, 22.567], [-1.465, 6.494, 22.567], [-3.304, 7.645, 22.567], [-5.142, 4.192, 22.567], [-10.659, 7.645, 22.567], [-1.465, 4.192, 22.567]]}, "notes_on_the_results": {"known_limit": "Some atoms of the film's first layer have been pulled away from its other layers, to over 1.3 times their distance as laid. Parting the film just behind that layer wasn't calculated."}, "run_times": ["search of a film's placings with PET-MAD (96 atoms): 88 s on 16 vCPUs (AMD EPYC).", "r²SCAN+rVV10 relaxation of a slab, 5 runs (48 to 96 atoms): 49 to 320 s each on 16 vCPUs (AMD EPYC, Intel Xeon).", "r²SCAN+rVV10 levels of a slab (96 atoms): 37 s on 16 vCPUs (AMD EPYC)."]}